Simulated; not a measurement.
{"formula": "NbRhGe", "space_group": "Pnma", "property": "Seebeck coefficient against doping and temperature", "of": {"carriers": "electrons"}, "method": {"name": "Boltzmann equation at a constant relaxation time, on r²SCAN's bands with spin–orbit coupling", "program": "The DFT code and BoltzTraP2 26.3.1", "known_error": "In our tests on six undoped semimetals at 300 K, it had the wrong sign in four, and missed the measured coefficients by 9 to 177 μV/K. In later tests with the DFT code on ScAs and WSi₂, whose bands overlap by over 1 eV, it had the right signs, and missed their small coefficients by up to 7 μV/K. Our only test on a doped crystal whose bands overlap by over 0.1 eV in r²SCAN was Cu₃SbSe₄, which is really a semiconductor, and there it missed measured coefficients by up to 340 μV/K."}, "notes": ["BoltzTraP2 interpolated the bands from 785 k-points that symmetry leaves distinct, and misses further points near the edges by about 4 meV.", "Each mass is that of one parabolic band with as many electrons and the same conductivity or Seebeck coefficient. Those are of the electrons alone, and count the undoped crystal's own among them.", "The values without an axis are for grains of all orientations side by side.", "While one sign of carrier conducts, the coefficient depends on how the relaxation time changes with energy, and not on its length. The second set of values has scattering in proportion to the density of states, which in doped crystals missed measurements by more, nearly always falling short, and sometimes had the wrong sign. Among undoped semimetals it had the measured sign in CoSi, NbP, NbAs, TaAs and ScAs, but on r²SCAN's bands not in Fe₂VAl.", "Doping only moves the Fermi level in the static crystal's bands, which is crude at 10²¹ per cm³. Phonon drag and polarons are left out, and whether the crystal can be so doped or so heated isn't calculated."], "caution": "Some of these results are doubtful; see the notes after them.", "structure": {"cell": {"a": 6.471, "b": 3.838, "c": 7.434}, "sites": [["Nb", "4c", 0.0275, 0.25, 0.1784], ["Rh", "4c", 0.1431, 0.25, 0.562], ["Ge", "4c", 0.261, 0.25, 0.8761]], "relaxed_in": "r²SCAN", "starting_structure": "a calculated one from the Materials Project"}, "values": {"net_doping_per_cm3": [1e+18, 1e+19, 1e+20, 1e+21], "seebeck_coefficient_microvolt_per_K": {"300 K": [17, 17, 15, -13], "600 K": [15, 15, 13, -12], "900 K": [13, 12, 11, -10]}, "seebeck_coefficient_with_scattering_by_density_of_states_microvolt_per_K": {"300 K": [-7, -7, -9, -10], "600 K": [-16, -16, -15, -3], "900 K": [-13, -13, -12, -1]}, "seebeck_coefficient_by_axis_microvolt_per_K": {"a": {"300 K": [20, 20, 19, -2], "600 K": [28, 28, 27, 6], "900 K": [29, 29, 28, 12]}, "b": {"300 K": [13, 13, 11, -22], "600 K": [6, 6, 3, -23], "900 K": [3, 3, 0, -21]}, "c": {"300 K": [18, 18, 17, -10], "600 K": [14, 14, 12, -15], "900 K": [9, 8, 6, -17]}}, "conductivity_over_relaxation_time_1e18_per_ohm_m_s": {"300 K": [49, 49, 48, 47], "600 K": [52, 52, 52, 52], "900 K": [57, 57, 57, 57]}, "conductivity_over_relaxation_time_by_axis_1e18_per_ohm_m_s": {"a": {"300 K": [49, 49, 48, 43], "600 K": [52, 52, 51, 47], "900 K": [55, 55, 55, 52]}, "b": {"300 K": [60, 60, 59, 64], "600 K": [66, 66, 66, 70], "900 K": [74, 74, 74, 77]}, "c": {"300 K": [37, 37, 36, 34], "600 K": [39, 39, 38, 38], "900 K": [43, 43, 43, 43]}}, "undoped_seebeck_coefficient_microvolt_per_K": {"300 K": 17, "600 K": 15, "900 K": 13}, "undoped_seebeck_coefficient_with_scattering_by_density_of_states_microvolt_per_K": {"300 K": -7, "600 K": -16, "900 K": -13}, "undoped_seebeck_coefficient_by_axis_microvolt_per_K": {"a": {"300 K": 20, "600 K": 28, "900 K": 29}, "b": {"300 K": 13, "600 K": 6, "900 K": 3}, "c": {"300 K": 18, "600 K": 14, "900 K": 9}}, "undoped_conductivity_over_relaxation_time_1e18_per_ohm_m_s": {"300 K": 49, "600 K": 52, "900 K": 57}, "undoped_conductivity_over_relaxation_time_by_axis_1e18_per_ohm_m_s": {"a": {"300 K": 49, "600 K": 52, "900 K": 55}, "b": {"300 K": 60, "600 K": 66, "900 K": 74}, "c": {"300 K": 37, "600 K": 39, "900 K": 43}}, "undoped_carriers_of_each_sign_per_cm3": {"300 K": 4.6e+20, "600 K": 6.4e+20, "900 K": 9.5e+20}, "fermi_level_above_the_conduction_band_bottom_eV": {"300 K": [0.21, 0.21, 0.22, 0.3], "600 K": [0.22, 0.22, 0.22, 0.29], "900 K": [0.23, 0.23, 0.23, 0.29]}, "conductivity_mass_in_electron_masses": {"300 K": [0.48, 0.48, 0.5, 0.68], "600 K": [0.61, 0.61, 0.62, 0.8], "900 K": [0.83, 0.83, 0.85, 1.0]}, "seebeck_mass_in_electron_masses": {"300 K": [0.96, 0.96, 0.97, 1.0], "600 K": [1.0, 1.0, 1.1, 1.1], "900 K": [1.2, 1.2, 1.2, 1.3]}, "highest_power_factor_over_relaxation_time_1e10_W_per_m_K2_s": {"300 K": 0.8, "600 K": 0.78, "900 K": 0.58}, "doping_at_that_power_factor_per_cm3": {"300 K": 1e+21, "600 K": 1e+21, "900 K": 1e+21}, "seebeck_coefficient_at_that_power_factor_microvolt_per_K": {"300 K": -13, "600 K": -12, "900 K": -10}, "overlap_of_these_bands_eV": 0.38}, "ground_state": {"method": "r²SCAN", "program": "dft", "energy_above_hull_meV_per_atom": 0, "magnetic_order": "none"}, "notes_on_the_results": {"notes": ["The undoped crystal's own electrons and holes change the coefficient by 10 μV/K or more up to 10²¹ per cm³ at 300 K, up to 10²¹ at 600 K and up to 10²¹ at 900 K, and the second set's often at heavier doping and lower temperature too. Those values, of which some even have their sign reversed, hang on the overlap, and on giving electrons and holes the same relaxation time. HSE06 gives these bands no gap.", "The bands have an overlap of 0.38 eV, against an overlap of 0.39 eV without spin–orbit coupling. A narrow gap or an overlap can change much with the method, and these results with it.", "Within 0.3 eV of their bottom, the conduction bands have minima at a point near k = (0.28, 0, 0.42) (4 valleys). Here k is in the reciprocal axes of the conventional cell. Valleys with a barrier of under 15 meV between them count as one.", "If the real crystal has a gap, even HSE06 may leave it too narrow or closed, since the structure was relaxed without one, which can move the bonds that set it.", "The undoped values hang on the overlap, and the coefficient above all on the assumption that electrons and holes have the same relaxation time. At 300, 600 and 900 K the two sets disagree even in its sign, so the bands alone don't settle it.", "The highest power factor is sought among the dopings of 10¹⁷ to 10²¹ per cm³ that give the coefficient the carriers' own sign, and leave the Fermi level within 0.5 eV of the overlap. At 300, 600 and 900 K it is still rising at one of those limits. At 300, 600 and 900 K its coefficient is under 100 μV/K in size, so the carriers' own conduction of heat would leave a poor thermoelectric."]}, "run_times": {"this_property": ["r²SCAN+SOC single point with band energies, 7 runs (12 atoms, 280 k-points): from 29 s (bands at 52 k-points) to 54 s (bands at 130 k-points) on 16 vCPUs (AMD EPYC), summing to 5.1 min.", "BoltzTraP2, band interpolation and Boltzmann transport (12 atoms, 16 bands, 785 irreducible k-points): 25 s on 4 vCPUs (AMD EPYC).", "BoltzTraP2, band interpolation and search for valleys (12 atoms, 16 bands, 785 irreducible k-points): 18 s on 4 vCPUs (AMD EPYC).", "Together these used 84 vCPU-minutes."]}}